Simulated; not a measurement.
{"formula": "Ti2GaN", "space_group": "R3m", "property": "Bader charges", "method": {"name": "r²SCAN, with Bader's analysis of the density", "program": "our DFT code", "known_error": "In our tests on over 100 crystals, our DFT code's and VASP's mean charges of an element differed by 0.01 e in the median, and by about 0.3 e at most, in perchlorates, where our DFT code's match a calculation with all the electrons."}, "notes": ["Sites are numbered by element in the order of the structure's list, and are given only where an element's atoms differ by 0.05 e or more.", "A Bader charge is not an oxidation state: in a salt it's usually smaller, and in an alloy it also counts how the atoms share the space.", "Our own script averages the atoms' charges, and gives any maximum of the density on a bond between two like atoms of a non-metal or metalloid to those atoms.", "Electrons between the atoms, as in an electride, count as an atom's unless the density has a maximum there."], "caution": "The crystal's structure or ground state is in some doubt; see the notes after the results.", "values": {"mean_charges_e": {"Ti": 1.4, "Ga": -0.92, "N": -1.89}, "charges_of_unlike_sites_e": {"Ti1": 1.46, "Ti2": 1.34}, "mean_basin_volumes_Å3": {"Ti": 10.0, "Ga": 20.4, "N": 11.2}}, "structure": {"cell": {"a": 2.984, "c": 20.091}, "sites": [["Ti", "3a", 0, 0, 0], ["Ti", "3a", 0, 0, 0.2178], ["Ga", "3a", 0, 0, 0.4416], ["N", "3a", 0, 0, 0.6099]], "relaxed_in": "r²SCAN", "starting_structure": "a calculated one from the Alexandria database"}, "ground_state": {"method": "r²SCAN", "program": "our DFT code", "energy_above_hull_meV_per_atom": 29, "magnetic_order": "none"}, "notes_on_the_results": {"notes": ["The remaining notes are on the crystal's structure and ground state.", "The crystal lies 29 meV per atom above another structure of this formula, one from the Materials Project in space group P6_3/mmc."]}, "run_times": {"this_property": ["Our DFT code, r²SCAN single point with Bader charges (4 atoms, 5,324 k-points): 28 s on 4 vCPUs (AMD EPYC)."]}}